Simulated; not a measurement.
{"formula": "MnPd6Cu", "space_group": "P4/mmm", "property": "magnetic moments under pressure", "method": {"name": "r²SCAN, from cells of slightly less and more volume with the shape and atoms relaxed, at 0 K", "program": "dft", "known_error": "In our tests of r²SCAN on three strongly magnetic metals, the net moment's fall with pressure was within 12% of the measured one in two of them, but three times too small in YFe₂, and in 29 crystals whose d ln m/d ln V was 1 or more, another meta-GGA found no magnetic order in half, and typically differed by a factor of two in the rest."}, "notes": ["The remaining notes are on the crystal's structure and ground state.", "r²SCAN can give a metal moments that are too large, or that the real one lacks, and can choose the wrong order."], "values": {"log_moment_slope_with_log_volume": 0.3, "hydrostatic_bulk_modulus_GPa": 169}, "structure": {"cell": {"a": 3.871, "c": 7.746}, "sites": [["Mn", "1a", 0, 0, 0], ["Pd", "1c", 0.5, 0.5, 0], ["Pd", "1d", 0.5, 0.5, 0.5], ["Pd", "4i", 0, 0.5, 0.2534], ["Cu", "1b", 0, 0, 0.5]], "relaxed_in": "r²SCAN", "starting_structure": "a calculated one from the Alexandria database"}, "ground_state": {"method": "r²SCAN", "program": "dft", "energy_above_hull_meV_per_atom": 15, "magnetic_order": "antiferromagnetic"}, "notes_on_the_results": {"notes": ["With 2% less and more volume (steps of 0.02 in ln V), and the shape and atoms relaxed, in the same magnetic order, the pressure changes by +3.55 and −3.19 GPa, which is a bulk modulus of 169 GPa. Each 1% of volume changes a by 0.34% and c by 0.32%.", "The integral of the spin density's size, which is 0.68 μB per atom, changes by −0.62% when squeezed and by +0.59% when stretched, so d ln m/d ln V is 0.30."]}, "run_times": {"this_property": ["r²SCAN relaxation in a fixed cell, 7 runs (16 atoms, 392 k-points, spin-polarised): from 23 s (1 step) to 63 s (3 steps) on 16 vCPUs, summing to 4.2 min."]}}